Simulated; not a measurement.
{"step": "CCH2CHCC* → CCHCHCC* + H*", "face": "Ir(100)", "about": "Part of a network of reactions for the thermal atomic layer deposition of Ir on itself. The slab was cut from the crystal at rev-vdW-DF2's lattice (a = 3.859 Å), and is 7.7 Å thick, with its lowest 60% of atoms held. In rev-vdW-DF2 its surface energy is 22% above that of the lowest face that was tried, (111). In rev-vdW-DF2's tests of this slab with Cl, CO and an adatom, a finer k-mesh than the energies' moved an energy of adsorption by up to 0.009 eV (0.5%), a wider cell (where the site was the same) by 0.02 eV (0.9%), and more held layers by 0.06 eV (3.3%), where the percentages are of those energies' mean size. This face is as it was cut. A real clean Ir(100) takes on a denser, nearly hexagonal top layer, which many adsorbates undo, and which wasn't calculated.", "method": "Plane-wave PAW DFT in our DFT code. rev-vdW-DF2 made the structures and vibrations, from starts that learned potentials proposed, and r²SCAN+rVV10, optB88-vdW and RPBE are single points on those structures. optB88-vdW is close kin to rev-vdW-DF2, so their agreement shows little, and RPBE has no dispersion, so it binds large fragments too weakly. A star marks what is adsorbed. Each fragment is alone in its cell on a clean face, where a film that grows is crowded and rough. Energies are electronic, with no zero-point energy unless they say so. The slab is Ir80, with its lowest 48 atoms held, in a cell of 1.19 nm² by 25 Å, with a dipole correction. Its k-mesh is 2×2 shifted for structures and 3×3 shifted for energies, which are extrapolated from a Gaussian smearing of 0.2 eV. Each energy had a search for lower electronic states. rev-vdW-DF2's also tested for a magnet, and the other methods have spin only where it found one. Wavenumbers are with the slab held still, so by the reduced mass the stretch of a bond to one of its atoms is too low, by up to about half where that atom is much the lighter. Reactants and products are each at their lowest found, and apart, from runs that aren't among those timed here. Atoms count as bonded within 1.22 times the sum of their covalent radii plus 0.1 Å, and hollows of different stacking aren't told apart.", "search": "The learned potential PET-MAD began 18 scans and 40 guesses with the bonds half made, and refined the lowest, which it also tried at 24 other places. Another learned potential climbed from 32 copies of the lowest tops. DFT tried 4 of the lowest paths, and a lower one may exist. Moves between sites and conformers are taken to be faster than the step. One calculator jumped between all these structures, which is the likely cause of any warning on its trajectory's energy.", "known_errors": ["Against 15 barriers of small molecules on Ru, Rh, Ir and NiAl, derived from measurements (three are those of functionals that match molecular beams, one of them RPBE), the mean absolute error was 0.41 eV (46% of the mean size) in rev-vdW-DF2, 0.50 (55%) in r²SCAN+rVV10, 0.35 (39%) in optB88-vdW and 0.16 (18%) in RPBE. On average rev-vdW-DF2 put the 7 from the gas 0.56 eV (77%) too low, the 5 splittings on the surface 0.29 eV (31%) too low and the 3 recombinations 0.28 eV (22%) too high. In rev-vdW-DF2, 29 differences between them of over 0.2 eV (0.87 on average) were 58% off, and 86% had the right sign. So rev-vdW-DF2 missed our pass mark (0.2 eV and 25%, with differences under 50% off and 85% right in sign). RPBE met it. Trends between faces are barely tested. No measured case had a halogen, a precursor or a large ligand, or was on Mo or a silicide.", "A random 162 steps were searched again on PET-MAD alone, about three times as hard and from another seed. In rev-vdW-DF2 its top was over 0.1 eV lower (about 14% of a typical barrier) in 24, and that much higher in 11. Only 10 of the lower ones were converged saddles that lead to the products, and those were at most 0.5 eV lower.", "As a test of the program alone, VASP made r²SCAN+rVV10 single points on the same structures for 1099 steps of smaller fragments without spin. Its barriers differed from our DFT code's by a mean 0.004 eV (0.6% of their mean size), and by at most 0.03."], "outcome": "The top is a saddle that was converged on DFT's forces, with a negative curvature along its mode. DFT relaxations from its two sides gave the structures before and after it. Those could stop at 0.05 eV/Å, so either may be a shelf and no true minimum.", "top_above_the_reactants_eV": {"rev-vdW-DF2": 0.83, "r²SCAN+rVV10": 0.83, "optB88-vdW": 0.91, "RPBE": 0.94, "range": "0.11 eV, 13% of their mean size (0.08 eV without RPBE)"}, "reaction_energy_eV": {"rev-vdW-DF2": -0.13, "r²SCAN+rVV10": -0.26, "optB88-vdW": -0.06, "RPBE": 0.0, "range": "0.26 eV, 231% of their mean size (0.20 eV without RPBE)", "signs": "too near zero to tell"}, "rates": {"about": "By transition-state theory, at kT/h over the highest in free energy of the top and the two sides, with no tunnelling, diffusion or count of equivalent paths. Where two fragments meet, a constant is per site, and is to be multiplied by both coverages. The adsorbate's atoms vibrate harmonically on a rigid slab, with imaginary modes and those under 50 cm⁻¹ raised to that, which understates the entropy of what is loosely bound.", "°C": [200, 300, 400], "forward": {"rev-vdW-DF2_zero_point_change_to_the_top_eV": -0.15, "rev-vdW-DF2_prefactor_over_the_top_at_300_°C_per_s": "8.0e+12", "log10_rate_constant_per_s": {"rev-vdW-DF2": [5.6, 7.0, 7.9], "r²SCAN+rVV10": [5.6, 6.9, 7.9], "optB88-vdW": [4.8, 6.2, 7.3], "RPBE": [4.4, 5.9, 7.0], "range": [1.2, 1.1, 0.9], "range_without_RPBE": [0.8, 0.8, 0.6]}}, "backward": {"rev-vdW-DF2_zero_point_change_to_the_top_eV": 0.0, "rev-vdW-DF2_prefactor_over_the_top_at_300_°C_per_s": "6.5e+12", "log10_rate_constant_per_s": {"rev-vdW-DF2": [2.5, 4.3, 5.6], "r²SCAN+rVV10": [1.1, 3.2, 4.6], "optB88-vdW": [2.4, 4.3, 5.6], "RPBE": [2.7, 4.4, 5.7], "range": [1.6, 1.2, 1.1], "range_without_RPBE": [1.4, 1.1, 1.0]}}}, "in_rev-vdW-DF2": {"apart": {"CCH2CHCC*": "C to 2 Ir (×3); C to 1 Ir", "CCHCHCC*": "C to 2 Ir (×3); C to 1 Ir (×2)", "H*": "H to 2 Ir"}, "along_the_path": {"before": {"eV_against_the_top_on_the_structures_mesh": -0.55, "parting_C5–H7_Å": 1.1, "bonded": "C to 2 Ir (×3); C to 1 Ir"}, "top": {"eV_against_the_top_on_the_structures_mesh": 0.0, "parting_C5–H7_Å": 1.46, "bonded": "C to 2 Ir (×3); C to 1 Ir (×2); H to 1 Ir"}, "after": {"eV_against_the_top_on_the_structures_mesh": -0.85, "parting_C5–H7_Å": 2.73, "bonded": "C to 2 Ir (×3); C to 1 Ir (×2); H to 2 Ir"}}, "at_the_top": {"bonds_to_the_slab_Å": {"C1–Ir(s)": [1.96, 1.96], "C2–Ir(s)": [2.05, 2.17], "C3–Ir(s)": [2.18], "C5–Ir(s)": [2.48], "H7–Ir(s)": [1.69], "C8–Ir(s)": [1.88, 2.01]}, "own_bonds_Å": {"C1–C2": 1.41, "C2–C3": 1.44, "C3–H4": 1.09, "C3–C5": 1.49, "C5–H6": 1.1, "C5–C8": 1.46}, "bader_charge_e": -0.69, "bader_charges_e": {"C1": -0.28, "C2": -0.22, "C3": -0.05, "H4": 0.08, "C5": -0.03, "H6": 0.1, "H7": 0.01, "C8": -0.31}, "work_function_eV": {"clean": 5.81, "with_it": 5.07}, "d_band_centre_of_the_bonded_atoms_when_clean_eV": -2.02, "largest_move_of_a_slab_atom_Å": 0.32, "wavenumbers_cm-1": "795i 192 248 328 423 431 459 500 508 525 637 669 752 855 951 1027 1049 1126 1218 1262 1376 1796 2977 3078", "structure_Å": "C1 0.00 0.00 1.26; C2 -0.02 -1.37 1.57; C3 -0.96 -2.26 2.20; H4 -1.70 -1.90 2.93; C5 -0.49 -3.66 2.19; H6 -0.43 -4.23 3.13; H7 -1.57 -4.55 1.81; C8 0.67 -3.74 1.31; Ir(s) -1.38 0.75 0.09; Ir(s) 1.43 0.69 0.11; Ir(s) -1.50 -2.00 0.10; Ir(s) 1.39 -2.15 0.30; Ir(s) -1.37 -4.76 0.14; Ir(s) 1.50 -4.88 0.06"}}, "run_times": ["a search for a fragment's poses with the learned potential PET-MAD (88 atoms): 712 s on 16 vCPUs (AMD EPYC).", "a search for a step's saddles with the learned potential PET-MAD (88 atoms): 1,668 s on 16 vCPUs (Intel Xeon).", "rev-vdW-DF2 search for a saddle and its ends in our DFT code, with the learned potential PET-MAD choosing the steps, 2 runs (88 atoms): 653 to 3,731 s each on 16 vCPUs (AMD EPYC, Intel Xeon).", "rev-vdW-DF2 relaxation of a slab in our DFT code (80 atoms): 58 s on 16 vCPUs (Intel Xeon).", "rev-vdW-DF2 single point on a slab in our DFT code, with a search for lower electronic states, 3 runs (80 to 88 atoms): 29 to 641 s each on 16 vCPUs (AMD EPYC).", "r²SCAN+rVV10 single point on a slab in our DFT code, with a search for lower electronic states, 2 runs (80 to 88 atoms): 193 to 220 s each on 16 vCPUs (AMD EPYC).", "optB88-vdW single point on a slab in our DFT code, with a search for lower electronic states, 2 runs (80 to 88 atoms): 49 to 224 s each on 16 vCPUs (AMD EPYC, Intel Xeon).", "RPBE single point on a slab in our DFT code, with a search for lower electronic states, 2 runs (80 to 88 atoms): 56 to 61 s each on 16 vCPUs (AMD EPYC).", "searches for saddles and their ends with a learned potential, and not DFT (88 atoms): 16 s on one shared H100.", "rev-vdW-DF2 force constants of an adsorbate by finite differences in our DFT code, 2 runs (88 atoms): 651 to 1,547 s each on 16 vCPUs (AMD EPYC, Intel Xeon)."]}